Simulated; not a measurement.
{"formula": "BaSr3Ca2", "space_group": "Cmcm", "property": "magnetic ground state among collinear orders", "method": {"name": "r²SCAN", "program": "dft", "known_error": "On metals with no moment on V to Ni or in an f shell in our tests, it told rightly whether a magnet has a net moment or is an antiferromagnet in 4 of 7, gave moments to 7 of 18 that have no magnetic order, and made weak magnets' moments several times too large. Its competing phases and elements may have used any of our builds. Put on one zero, their energies agreed within 0.13 meV per atom in nine of ten, but about one magnetic run in fifty ended in another state."}, "notes": ["The moments are spins alone, and a site's is that within a sphere whose radius is about 0.4 of its atom's shortest bond.", "A label such as Sr1 counts that element's sites, in the structure's order.", "The polarisation is averaged over about 0.1 eV."], "caution": "Some of these results are doubtful; see the notes after them.", "structure": {"cell": {"a": 20.933, "b": 7.472, "c": 8.167}, "sites": [["Ba", "4c", 0, 0.2331, 0.25], ["Sr", "4c", 0, 0.7341, 0.25], ["Sr", "8g", 0.1832, 0.9922, 0.25], ["Ca", "8e", 0.3516, 0, 0]], "relaxed_in": "r²SCAN", "starting_structure": "a calculated one from the Alexandria database"}, "values": {"magnetic_order": "ferromagnetic", "kind_of_order_is_decided_in_this_method": false, "net_moment_μB_per_formula_unit": 1.32, "magnetisation_T": 0.048, "site_moments_μB": {"Ba": [0.18, 0.04], "Sr1": [0.11, 0.03], "Sr2": 0.08, "Ca": 0.08}, "spin_polarisation_at_fermi_level_percent": 23, "list_of_orders": [{"order": "parallel spins", "energy_meV_per_magnetic_atom": -13.4}, {"order": "parallel spins (0.1 μB on Ba)", "energy_meV_per_magnetic_atom": 0}, {"order": "no moments", "energy_meV_per_magnetic_atom": 120}]}, "ground_state": {"method": "r²SCAN", "program": "dft", "energy_above_hull_meV_per_atom": 78}, "notes_on_the_results": {"notes": ["A rougher run with slight opposed spins ended close enough in energy to parallel spins that those may not be the lowest, so the kind of order isn't decided.", "By their coarse meshes of k-points, the list's energies can be several meV off.", "Another structure of this formula, one from Alexandria in space group P4/mmm, lies 35 meV per atom below the crystal.", "DFT often gives a metal weak moments that the real one lacks, so this one's may not be real.", "This is the lowest state found from ten collinear starts. The list's distances and energies, per magnetic atom, are from rougher runs with fewer k-points, on the structure relaxed from parallel spins. With the two compared states relaxed and with the full k-points, the best other state lies 134 meV per magnetic atom higher. Most of the moment lies outside the spheres of the atoms that count as magnetic, so these energies aren't couplings between those atoms' spins. One rougher run, whose opposed spins are slight within the atomic spheres, ended 22 meV per magnetic atom above parallel spins, and isn't counted among the other states. So parallel spins may lead by less or not at all. The atoms that count as magnetic here are half of the Ba and 1/6 of the Sr.", "In its magnetic order, a distortion shifts atoms by up to 0.01 Å, which is averaged out in the structure that is given."]}}